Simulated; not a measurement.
{"formula": "Hg0.114Zn0.886Te", "space_group": "F-43m", "property": "random alloy", "of": {"alloy": "Hg1-xZnxTe", "x": 0.886}, "method": {"name": "r²SCAN+rVV10 on a special quasirandom cell of 70 atoms, at 0 K and without the entropy of mixing; the gap is HSE06's without spin–orbit coupling, self-consistent on one k-point, plus what a dense mesh adds in the end members, and with degenerate band edges averaged", "program": "The DFT code, and icet 4.0 for the arrangement", "known_error": "In our tests on 14 alloys of tetrahedral semiconductors, the gap (with spin–orbit coupling, where that was calculated) was on average 0.2 eV narrower than the measured one (mostly at low temperature); and six alloys' interaction parameters lay on average 0.03 eV from those fitted to phase diagrams, usually above."}, "notes": ["The gap with spin–orbit coupling is HSE06's, less the 0.27 eV that the coupling takes from the end members' gaps in r²SCAN+rVV10, in proportion.", "HgTe's gap counts as negative, since its bands are inverted.", "The cell holds only 4 Hg atoms, so it is a rough stand-in for a random alloy, above all for the bowing.", "The distances are means over each shared site's 4 nearest atoms.", "The formation energy is relative to hcp Zn, solid Hg and trigonal Te.", "Our list of phases has no other structure of this formula, so none was compared."], "structure": {"cell": {"a": 6.129}, "sites": [[{"Hg": 0.114, "Zn": 0.886}, "4a", 0, 0, 0], ["Te", "4c", 0.25, 0.25, 0.25]], "relaxed_in": "r²SCAN+rVV10", "starting_structure": "one between the relaxed HgTe and ZnTe, both begun in the structure of HgTe, which is a measured one from the Crystallography Open Database"}, "values": {"band_gap_eV": 1.97, "band_gap_with_spin_orbit_eV": 1.7, "gap_type": "direct", "valence_top_at": "Γ", "conduction_bottom_at": "Γ", "bowing_at_this_x_eV": 0.78, "end_members_gaps_in_this_structure_eV": {"HgTe": -0.09, "ZnTe": 2.32}, "mixing_energy_meV_per_atom": 4.1, "interaction_parameter_eV_per_shared_site": 0.081, "formation_energy_eV_per_atom": -0.487, "density_g_per_cm3": 6.01, "volume_Å3_per_atom": 28.78, "volume_above_vegards_law_percent": -0.2, "mean_nearest_neighbour_distances_Å": {"Hg–Te": 2.8, "Zn–Te": 2.64}}, "ground_state": {"method": "r²SCAN+rVV10", "program": "dft", "energy_above_hull_meV_per_atom": 4}, "notes_on_the_results": {"notes": ["The structure is the supercell's average, in HgTe's symmetry, and the atoms lie up to 0.21 Å from its sites. A learned potential took the relaxation's first steps, and DFT finished it."]}, "run_times": {"this_property": ["r²SCAN+rVV10 single point, 8 runs (2 atoms): from 4 s (9×9×9 k-mesh, light settings) to 38 s (9×9×9 k-mesh, spin-polarised, light settings) on 4 vCPUs (Intel Xeon), summing to 90 s.", "r²SCAN+rVV10 relaxation, 3 runs (2 atoms): from 5 s (6×6×6 k-mesh, 4 steps) to 98 s (11×11×11 k-mesh, 7 steps) on 4 vCPUs, summing to 1.9 min.", "r²SCAN+rVV10 relaxation (70 atoms, 2×2×2 k-mesh, 4 steps): 5.7 min on 16 vCPUs (AMD EPYC).", "r²SCAN+rVV10 single point with band energies, 7 runs (2 atoms): from 2 s (6×6×6 k-mesh, bands at 45 k-points) to 19 s (9×9×9 k-mesh, bands at 108 k-points) on 4 vCPUs, summing to 49 s.", "r²SCAN+rVV10 single point with band energies (70 atoms, 1 k-point, bands at 5 k-points): 2.4 min on 16 vCPUs (AMD EPYC).", "r²SCAN+rVV10 single point with density of states (2 atoms, 2,000 k-points): 17 s on 4 vCPUs (Intel Xeon).", "r²SCAN+rVV10+SOC single point with density of states (2 atoms, 2,000 k-points): 9 s on 16 vCPUs (Intel Xeon).", "r²SCAN+rVV10+SOC single point with band energies, 3 runs (2 atoms): from 12 s (35 k-points, bands at 5 k-points) to 50 s (2,000 k-points, bands at 8 k-points) on 4 vCPUs (Intel Xeon), summing to 76 s.", "The learned potential PET-MAD, first guess at the structure, which DFT may not use (2 atoms): 9 s on 4 vCPUs (Intel Xeon).", "The learned potential PET-MAD, relaxations of the shaken end members, with the choice of their supercell (70 atoms): 25 s on 4 vCPUs (Intel Xeon).", "HSE06 single point with band energies, 4 runs (2 atoms, bands at 5 k-points): from 8 s (35 k-points) to 25 s (6×6×6 k-mesh) on 16 vCPUs (AMD EPYC), summing to 58 s.", "icet and the learned potential PET-MAD, search for a special quasirandom structure, and its relaxation to start DFT from (70 atoms): 23 s on 4 vCPUs (Intel Xeon).", "HSE06 single point with unfolded bands (70 atoms, 1 k-point, bands at 2 k-points): 16 min on 16 vCPUs (AMD EPYC).", "Together these used 7.2 vCPU-hours.", "Of these, the runs added for a random alloy's supercell used 7.1 vCPU-hours.", "Its runs, timed or not, include those on its pure end members."]}}